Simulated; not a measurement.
{"formula": "Ca2Mg2PuN4", "space_group": "C2/m", "property": "relaxed structure and formation energy", "method": {"name": "r²SCAN", "program": "dft", "known_error": "On compounds of Pa to Cm in our tests, with or without rVV10, it missed over 50 measured formation enthalpies by 0.07 to 0.08 eV per atom and 147 volumes by 2.2% on average."}, "notes": ["A learned potential took the relaxation's first steps, and DFT finished it. No distortion of lower symmetry was looked for, except any that an order of spins or orbitals brings, so the crystal may be unstable against one.", "The values with spin–orbit coupling rest on a further run, with no atom moved and the spins started along c. All the others leave it out. With Pa to Cm we haven't tested the coupling's effect on the formation energy against measurement, and it can differ much between functionals and between programs.", "The hull is built from a list of measured and predicted phases of these elements, in the same method. Most of those were relaxed by a learned potential and then loosely by DFT, which in a few left the potential's cell as it was.", "In our tests the cohesive energies of Th to Cm missed by up to 1 eV per atom.", "The density takes Pu's mass number as 244.", "A label such as N1 counts that element's sites, in the structure's order.", "Our list of phases has no other structure of this formula, so none was compared.", "A partly filled 5f shell has several states in r²SCAN, and a calculation can end in one that is up to 0.1 eV per atom above the lowest, with another gap and another ranking of the magnetic orders.", "The moments on plutonium are the spins alone, without the orbital moment, which opposes the spin and is usually as large or larger. The real moments on plutonium, and their order, may be quite different, or they may vanish.", "Plutonium has no stable isotope, so this crystal is radioactive.", "Its two gaps alone don't show whether spin–orbit coupling has inverted the bands.", "With spin–orbit coupling a gap in r²SCAN is usually too narrow, unless the bands are inverted, so it needn't be nearer the real one than the gap without.", "r²SCAN can choose the wrong magnetic order, or give one to a crystal that really has none."], "structure": {"cell": {"a": 11.598, "b": 3.483, "c": 8.46, "beta": 127.02}, "sites": [["Ca", "4i", 0.1811, 0, 0.79], ["Mg", "4i", 0.3587, 0, 0.6275], ["Pu", "2a", 0, 0, 0], ["N", "4i", 0.2238, 0, 0.3156], ["N", "4i", 0.4251, 0, 0.1131]], "relaxed_in": "r²SCAN", "before_relaxation": {"source": "a calculated one from the Alexandria database", "space_group": "C2/m", "cell": {"a": 11.612, "b": 3.473, "c": 8.329, "beta": 125.79}, "sites": [["Ca", "4i", 0.1817, 0, 0.7855], ["Mg", "4i", 0.3661, 0, 0.622], ["Pu", "2a", 0, 0, 0], ["N", "4i", 0.2103, 0, 0.3051], ["N", "4i", 0.4231, 0, 0.1049]]}}, "values": {"formation_energy_eV_per_atom": -1.159, "energy_above_hull_meV_per_atom": 29, "cohesive_energy_eV_per_atom": 4.49, "band_gap_eV": 0.58, "gap_is_direct": false, "least_direct_gap_eV": 0.65, "density_g_per_cm3": 5.22, "volume_Å3_per_atom": 15.16, "magnetic_order": "antiferromagnetic", "kind_of_order_is_decided_in_this_method": true, "net_moment_μB_per_formula_unit": 0.0, "formation_energy_with_spin_orbit_eV_per_atom": -1.176, "band_gap_with_spin_orbit_eV": 0.32, "dimensions_of_bonding": 3, "is_polar": false, "nearest_neighbours_Å": {"Mg–N": 2.11, "Pu–N": 2.35, "Ca–N": 2.48}, "neighbours": {"Ca": "5 N (1 at 2.48, 2 at 2.50 and 2 at 2.54 Å) [CaN₅ square pyramid]", "Mg": "4 N (1 at 2.11, 1 at 2.12 and 2 at 2.18 Å) [MgN₄, with angles of 100, 101, 106 and 145°]", "Pu": "6 N (2 at 2.35 and 4 at 2.39 Å) [PuN₆ octahedron, angles 86 to 94°]", "N1": "3 Mg (1 at 2.11 and 2 at 2.18 Å), 1 Pu at 2.35 Å and 2 Ca at 2.50 Å", "N2": "1 Mg at 2.12 Å, 2 Pu at 2.39 Å and 3 Ca (1 at 2.48 and 2 at 2.54 Å)"}, "shortest_distances_of_other_pairs_Å": {"Mg–Mg": 2.74, "Mg–Pu": 3.07, "Ca–Mg": 3.09, "Ca–Ca": 3.37, "Ca–Pu": 3.46, "Pu–Pu": 3.48}, "lowest_mixture_of_other_formulas": [{"formula": "CaMg2N2", "space_group": "P-3m1", "share_of_atoms": 0.556, "formation_energy_eV_per_atom": -0.98, "structure_is_from": "the Materials Project"}, {"formula": "CaPuN2", "space_group": "R-3m", "share_of_atoms": 0.444, "formation_energy_eV_per_atom": -1.448, "structure_is_from": "Alexandria"}], "energy_above_that_mixture_meV_per_atom": 29}, "notes_on_the_results": {"notes": ["Through its 5 N, Ca shares edges with 4 Ca, 1 Mg and 3 Pu, and corners with 7 Mg and 2 Pu. Through its 4 N, Mg shares edges with 1 Ca, 2 Mg and 2 Pu, and corners with 7 Ca, 2 Mg (Mg–N–Mg 106°) and 1 Pu. Through its 6 N, Pu shares edges with 6 Ca, 4 Mg and 2 Pu, and corners with 4 Ca and 2 Mg.", "The formation energy is relative to fcc Ca, hcp Mg, distorted δ-Pu (not its usual form, antiferromagnetic in r²SCAN, unlike the real metal) and N₂ molecules.", "Its gap is called direct or indirect in the zone of the magnetic cell, which is twice as large as the crystal's primitive cell and folds its bands. r²SCAN puts the filled 5f levels of plutonium too high and the empty ones too low, so the real gap may be much wider than r²SCAN's."]}, "run_times": {"relaxation_and_ground_state": ["The learned potential PET-OMat, first guess at the structure, which DFT may not use (9 atoms): 9 s on 4 vCPUs (AMD EPYC).", "r²SCAN single point (9 atoms, 81 k-points, spin-polarised): 21 s on 4 vCPUs (Intel Xeon).", "r²SCAN single point, 13 runs (spin-polarised): from 15 s (9 atoms, 375 k-points, light settings) to 3.7 min (36 atoms, 120 k-points, light settings) on 16 vCPUs, summing to 15 min.", "r²SCAN relaxation, 2 runs (spin-polarised): 96 s (9 atoms, 300 k-points, 8 steps) and 9.5 min (18 atoms, 378 k-points, 7 steps) on 16 vCPUs (Intel Xeon).", "r²SCAN single point with band energies, 3 runs (18 atoms, spin-polarised): from 22 s (48 k-points, bands at 13 k-points) to 2.7 min (378 k-points, bands at 251 k-points) on 16 vCPUs (Intel Xeon), summing to 5.4 min.", "r²SCAN+SOC single point with band energies, 2 runs (18 atoms, 48 k-points): 6.8 min (bands at 13 k-points) and 7.3 min (with a search for the band edges over many further k-points) on 16 vCPUs.", "Together these used 12 vCPU-hours."]}}